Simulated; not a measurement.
{"formula": "Sr2TmNbO6", "space_group": "Imm2", "property": "phonon spectrum", "method": {"name": "harmonic phonons by finite displacements in r²SCAN", "program": "Our DFT code for the forces and phonopy 4.13 for the interpolation, with our own scripts for the force constants and sums", "known_error": "In our tests of r²SCAN, 11 of 136 crystals with a measured structure had an imaginary mode, and in 7 crystals whose lowest mode was at 20i to 73i cm⁻¹, VASP's lay within 9 cm⁻¹ of it."}, "notes": ["The force constants are from frozen waves at 5 distinct wavevectors, on a superlattice that is at least 11 Å across.", "The LO–TO splitting is from Born charges and ε∞ found by perturbation theory in our DFT code with r²SCAN.", "The zone's boundary is listed only where a wave doubles the cell.", "The dispersion's lines are in the reciprocal axes of the conventional cell, and run from Γ up to the wave that doubles the primitive cell. A point with * is interpolated, which is least sure for the lowest branches, and can make a real mode imaginary. At ζ = 0 the longitudinal modes have their shift for that direction.", "A negative frequency is an imaginary one.", "Wavevectors q are in the reciprocal axes of the conventional cell. After ≡ comes the shortest equivalent one.", "Our tests of these vibrations against measurement had no crystal with a partly filled 4f shell in the core.", "The remaining notes are on the crystal's structure and ground state.", "Tm is calculated as trivalent, with its 4f electrons held in the core, so their moment and levels are left out. Its PAW file is pslibrary's, regenerated with an added f projector that was set by agreement with VASP.", "Tm's empty 4f level may really lie below the conduction band, and narrow the gap.", "The gap in r²SCAN is usually too narrow, unless a real 4f level lies inside it."], "caution": "Some of these results are doubtful; see the notes after them.", "structure": {"cell": {"a": 5.847, "b": 8.267, "c": 5.883}, "sites": [["Sr", "4d", 0, 0.2506, 0], ["Tm", "2a", 0, 0, 0.4759], ["Nb", "2b", 0, 0.5, 0.4731], ["O", "4c", 0.2538, 0, 0.1974], ["O", "4c", 0.2684, 0, 0.7201], ["O", "4d", 0, 0.2611, 0.4546]], "relaxed_in": "r²SCAN", "starting_structure": "a calculated one from the Materials Project"}, "values": {"has_imaginary_modes": true, "most_imaginary_frequency_cm-1": -169, "most_imaginary_at": "Γ", "highest_frequency_cm-1": 859, "optical_frequencies_at_gamma_cm-1": [-169, -161, -147, 8, 39, 78, 79, 89, 101, 126, 140, 172, 184, 185, 191, 290, 298, 298, 382, 384, 391, 574, 582, 585, 613, 614, 858], "frequencies_at_zone_boundary_cm-1": {"q = (0, 0, 1) ≡ (0, 1, 0)": [-155, -29, 48, 67, 71, 80, 81, 86, 117, 149, 168, 173, 176, 179, 195, 197, 199, 201, 307, 314, 340, 354, 408, 413, 566, 576, 578, 622, 774, 837], "q = (1/2, 0, 1/2)": [-150, 36, 38, 51, 53, 76, 89, 89, 117, 142, 161, 169, 181, 184, 188, 193, 197, 206, 307, 310, 349, 351, 409, 414, 572, 574, 575, 622, 772, 838], "q = (0, 1/2, 1/2)": [-91, -66, -16, 9, 43, 59, 73, 74, 88, 91, 99, 117, 181, 181, 185, 213, 230, 242, 309, 317, 339, 346, 397, 410, 588, 598, 605, 607, 807, 829], "q = (1/2, 1/2, 0)": [-71, -64, 15, 50, 61, 72, 75, 81, 84, 91, 103, 112, 180, 180, 183, 209, 229, 238, 313, 319, 342, 349, 393, 395, 594, 597, 605, 609, 806, 828]}, "dispersion_cm-1": {"(ζ, 0, 0)": {"ζ = 0": [-169, -161, -147, 0, 0, 0, 39, 78, 79, 89, 101, 119, 127, 140, 172, 184, 191, 253, 298, 299, 373, 382, 384, 391, 582, 585, 611, 613, 764, 858], "ζ = 1/2*": [-89, -63, -51, 60, 64, 68, 74, 88, 88, 100, 101, 139, 159, 194, 197, 201, 202, 234, 298, 304, 345, 360, 390, 404, 577, 585, 593, 610, 783, 832], "ζ = 1": [-155, -29, 48, 67, 71, 80, 81, 86, 117, 149, 168, 173, 176, 179, 195, 197, 199, 201, 307, 314, 340, 354, 408, 413, 566, 576, 578, 622, 774, 837]}, "(0, ζ, 0)": {"ζ = 0": [-169, -161, -147, 0, 0, 0, 8, 78, 79, 89, 101, 122, 126, 140, 172, 185, 191, 260, 290, 299, 376, 382, 384, 395, 574, 585, 613, 614, 767, 858], "ζ = 1/2*": [-159, -99, -16, 27, 62, 63, 76, 84, 90, 93, 121, 151, 155, 171, 182, 198, 209, 212, 297, 304, 368, 373, 396, 398, 580, 592, 604, 628, 785, 853], "ζ = 1": [-155, -29, 48, 67, 71, 80, 81, 86, 117, 149, 168, 173, 176, 179, 195, 197, 199, 201, 307, 314, 340, 354, 408, 413, 566, 576, 578, 622, 774, 837]}, "(0, 0, ζ)": {"ζ = 0": [-169, -161, -147, 0, 0, 0, 8, 39, 78, 85, 101, 126, 128, 140, 172, 184, 185, 259, 290, 298, 379, 382, 391, 396, 574, 582, 612, 614, 765, 858], "ζ = 1/2*": [-107, -71, -34, -29, 55, 67, 77, 81, 92, 99, 108, 141, 159, 186, 197, 197, 201, 250, 292, 301, 348, 351, 407, 410, 576, 577, 598, 601, 788, 831], "ζ = 1": [-155, -29, 48, 67, 71, 80, 81, 86, 117, 149, 168, 173, 176, 179, 195, 197, 199, 201, 307, 314, 340, 354, 408, 413, 566, 576, 578, 622, 774, 837]}}, "density_of_states": {"bin_width_cm-1": 50, "percent_of_modes": [5, 17, 10, 11, 9, 2, 8, 5, 5, 0, 0, 9, 5, 0, 0, 3, 3, 0], "percent_imaginary": 7.6}, "mean_frequency_cm-1": null, "zero_point_energy_meV_per_atom": null, "vibrational_entropy_J_per_K_mol_atoms": null, "isochoric_heat_capacity_J_per_K_mol_atoms": null}, "ground_state": {"method": "r²SCAN", "program": "our DFT code", "energy_above_hull_meV_per_atom": 53, "magnetic_order_without_4f_moments": "none"}, "notes_on_the_results": {"notes": ["There are imaginary modes at 5 of the 5 wavevectors that were calculated. The lowest calculated mode is 169i cm⁻¹ at Γ. It has 100% of its kinetic energy on O. O moves furthest. So the crystal would distort at 0 K, unless zero-point motion prevents it. Heat can make such a structure stable, which harmonic phonons can't show.", "The optical frequencies at Γ are without the shift of the longitudinal modes, which takes none above the highest.", "The sums over the modes don't count as values, since they need every mode to be real. With every imaginary mode, which is 7.6% of all, taken as a real one of the same size, the sums over the zone give a mean frequency of 278 cm⁻¹, a zero-point energy of 51.6 meV per atom, and at 298 K an entropy of 29.3 and a heat capacity of 20.6 J/(K·mol of atoms). The lowest gap in the spectrum runs from 260 to 282 cm⁻¹.", "The remaining notes are on the crystal's structure and ground state.", "The crystal's relaxation began in space group Pnn2 with 20 atoms in the primitive cell, and ended within 0.03 Å of the higher symmetry of space group Imm2.", "The crystal lies 53 meV per atom above another structure of this formula, one built by analogy with a form of Sr₂LuNbO₆, in space group P2_1/c."]}, "run_times": {"this_property": ["Our DFT code, r²SCAN single point, 82 runs: from 10 s (10 atoms, 4×4×4 k-mesh) to 21 s (20 atoms, 32 k-points) on 4 vCPUs (AMD EPYC), summing to 23 min.", "Our DFT code, r²SCAN DFPT permittivity and Born charges with their ground state (10 atoms, 4×4×4 k-mesh, 4×4×4 k-mesh for the field's response in a reduced basis, 8×8×8 k-mesh for the sum of the electric susceptibility): 61 s on 16 vCPUs (AMD EPYC).", "phonopy, phonon spectrum and thermal properties from given force constants (10 atoms): 2 s on 4 vCPUs (AMD EPYC).", "phonopy, phonon density of states from given force constants (10 atoms): 2 s on 4 vCPUs (AMD EPYC).", "phonopy, phonon dispersion from given force constants (10 atoms): 2 s on 4 vCPUs (AMD EPYC).", "Together these used 1.8 vCPU-hours."]}}